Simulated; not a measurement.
{"formula": "GeTe2F12", "space_group": "Pnnm", "property": "relaxed structure and formation energy", "method": {"name": "r²SCAN+rVV10", "program": "dft", "known_error": "On layered crystals in our tests, it missed measured formation enthalpies by 0.08 eV per atom and volumes by 1.9% on average; but in 131 F-rich crystals, r²SCAN+rVV10, mostly without a U, made every volume smaller than the measured one, by 6% on average. Its competing phases and elements may have used any of our builds. Put on one zero, their energies agreed within 0.13 meV per atom in nine of ten, but about one magnetic run in fifty ended in another state."}, "notes": ["The values with spin–orbit coupling rest on a further run, with no atom moved. All the others leave it out.", "The hull is built from a list of measured and predicted phases of these elements, in the same method. Most of those were relaxed by a learned potential and then loosely by DFT, which in a few left the potential's cell as it was.", "A label such as F1 counts that element's sites, in the structure's order.", "The formation energy is relative to diamond Ge, trigonal Te and F₂ molecules.", "Our list of phases has no other structure of this formula, so none was compared.", "The gap of a halide in r²SCAN+rVV10 is typically 25 to 35% too narrow, by our tests."], "caution": "Some of these results are doubtful; see the notes after them.", "values": {"formation_energy_eV_per_atom": -2.402, "energy_above_hull_meV_per_atom": 0, "cohesive_energy_eV_per_atom": 3.72, "band_gap_eV": 5.57, "gap_is_direct": false, "least_direct_gap_eV": 5.61, "density_g_per_cm3": 3.98, "volume_Å3_per_atom": 15.45, "magnetic_order": "none", "formation_energy_with_spin_orbit_eV_per_atom": -2.393, "band_gap_with_spin_orbit_eV": 5.5, "least_direct_gap_with_spin_orbit_eV": 5.55, "dimensions_of_bonding": 3, "is_polar": false, "nearest_neighbours_Å": {"Ge–F": 1.79, "Te–F": 1.86}, "neighbours": {"Ge": "6 F (2 at 1.79 and 4 at 1.80 Å) [GeF₆ octahedron]", "Te": "6 F (3 at 1.86 to 1.87 and 3 at 2.36 to 2.40 Å) [TeF₃ trigonal pyramid]", "F1": "1 Ge at 1.79 Å and 1 Te at 2.40 Å (Ge–F–Te 177°)", "F2": "1 Te at 1.86 Å", "F3": "1 Te at 1.87 Å", "F4": "1 Ge at 1.80 Å and 1 Te at 2.36 Å (Ge–F–Te 141°)"}, "lowest_mixture_of_other_formulas": [{"formula": "TeF4", "space_group": "P2_12_12_1", "share_of_atoms": 0.667, "formation_energy_eV_per_atom": -2.272, "structure_is_from": "the Materials Project"}, {"formula": "GeF4", "space_group": "Cmce", "share_of_atoms": 0.333, "formation_energy_eV_per_atom": -2.577, "structure_is_from": "our own calculations"}], "energy_above_that_mixture_meV_per_atom": -29}, "structure": {"cell": {"a": 6.627, "b": 11.17, "c": 6.262}, "sites": [["Ge", "2a", 0, 0, 0], ["Te", "4g", 0.3762, 0.3008, 0], ["F", "4g", 0.1664, 0.1262, 0], ["F", "4g", 0.3775, 0.6189, 0], ["F", "8h", 0.0125, 0.7024, 0.2893], ["F", "8h", 0.1533, 0.9289, 0.2018]], "relaxed_in": "r²SCAN+rVV10", "before_relaxation": {"source": "a guess, made by putting other elements into another crystal's structure, and relaxing or resizing it with learned potentials", "space_group": "Pnnm", "cell": {"a": 7.761, "b": 10.166, "c": 6.411}, "sites": [["Ge", "2a", 0, 0, 0], ["Te", "4g", 0.3863, 0.2831, 0], ["F", "4g", 0.1462, 0.1373, 0], ["F", "4g", 0.3905, 0.6462, 0], ["F", "8h", 0.0405, 0.6642, 0.2963], ["F", "8h", 0.1284, 0.9205, 0.1975]]}}, "notes_on_the_results": {"notes": ["DFT reaches this structure both by itself and after a learned potential has taken the relaxation's first steps. No distortion of lower symmetry was looked for, except any that an order of spins or orbitals brings, so the crystal may be unstable against one.", "The crystal's relaxation moved far from the starting structure.", "Through its 6 F, Ge shares corners with 6 Te. Through its 6 F, Te shares corners with 3 Ge.", "The GeF₄ in the mixture lies 25 meV per atom below a measured form, which is in space group I-43m (COD 1530188).", "No moments survive from a start with parallel spins.", "The band gap is indirect, from Γ to a point near k = (0, 0, 0.3). The least direct gap lies at a point near k = (0, 0, 0.23). Here k is in the reciprocal axes of the conventional cell."]}, "run_times": {"relaxation_and_ground_state": ["The learned potential PET-MAD, first guess at the structure, which DFT may not use (30 atoms): 14 s on 4 vCPUs (Intel Xeon).", "r²SCAN+rVV10 single point, 3 runs (30 atoms): from 13 s to 16 s (both of those: 24 k-points, spin-polarised) on 16 vCPUs (AMD EPYC), summing to 44 s.", "r²SCAN+rVV10 single point (30 atoms, 18 k-points): 18 s on 4 vCPUs (AMD EPYC).", "r²SCAN+rVV10 relaxation, 3 runs (30 atoms): from 6 s (18 k-points, 2 steps) to 29 s (24 k-points, 11 steps) on 16 vCPUs (AMD EPYC), summing to 51 s.", "r²SCAN+rVV10 single point with band energies, 2 runs (30 atoms, 24 k-points): 11 s (bands at 18 k-points) and 18 s (bands at 57 k-points) on 16 vCPUs (AMD EPYC).", "r²SCAN+rVV10+SOC single point with band energies (30 atoms, 18 k-points, bands at 15 k-points): 28 s on 16 vCPUs (AMD EPYC).", "Together these used 43 vCPU-minutes."]}}